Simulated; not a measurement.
{"material": "In₀.₁₈₇₅Al₀.₈₁₂₅As/Ge on Ge(110)", "family": "junctions between semiconductors of different families", "design": {"substrate": "Ge", "face": "110", "first": "In0.1875Al0.8125As", "second": "Ge"}, "junction": "In₀.₁₈₇₅Al₀.₈₁₂₅As/Ge on Ge(110)", "substrate": "Ge", "face": "110", "method": "VASP. Each layer is strained to the substrate's lattice and relaxed in r²SCAN+rVV10. Its band edges are HSE06's, plus the shift that spin–orbit coupling gives the valence edge in r²SCAN. A superlattice of the two, relaxed in r²SCAN, lines them up. An alloy's conduction edge is the centre of its lowest unfolded valley. Its valence edge comes from the centre of its cell's three top levels, split again by the standard three-band formula, with its parents' calculated splitting under this strain and the cell's own strength of spin–orbit coupling.", "check_against_measurements": {"summary": "Against 14 measured junctions between families, the barrier for holes missed by 0.38 eV on average and by up to 0.75. Ten have germanium or its tin alloy as one side, six of them from one laboratory, and all ten steps came out too large in size. Only two join a III–V to a II–VI, and both came out about 0.2 eV too small. The other two, with silicon and copper chloride, came out 0.6 eV too small, and silicon-rich layers were left out of these rules after that was seen. Ten were measured on (001), where the offset depends on the interface's make-up, and all were calculated on (110). Barriers for electrons missed by 0.34 on average, their changes were no better than predicting none, and the gaps weren't scored.", "properties": {"barrier for holes": {"bar": "missed, with values 0.38 eV off on average against a bar of 0.34, though its error in a change is 0.17 where predicting no change has 0.49", "least_change_taken_as_resolved": "0.65 eV"}}, "failed": {"barrier for electrons": "an error in a change of 0.34 eV, against a bar of 0.17 and 0.33 for predicting no change"}}, "limits": "The atoms are at rest and the interfaces abrupt. Each layer is taken as coherent and uniform, whether or not it could be grown so. This method's gaps are mostly too small, by up to about 0.3 eV in cubic III–V compounds, 0.5 in cubic II–VI ones and 0.9 in ZnO, so it can close a narrow gap that is really open. Real interfaces between families mix and dope each other, which is left out. Against the centre of the top levels in cells of 256 atoms, in r²SCAN without spin–orbit coupling, an alloy's valence edge was mostly within 0.04 eV, but up to 0.12 too low in alloys of very unlike anions, whose highest, partly localised level lay up to 0.18 above it. The small cell also mixes the valleys, so the conduction edge can lie 0.3 eV above the cell's lowest level, and is then uncertain by about 0.1.", "definition": "A barrier is the step in energy that a carrier meets in passing from the first layer into the second, as the mean of the superlattice's two interfaces. For electrons it is the second layer's conduction edge less the first's, and for holes the first layer's valence edge less the second's.", "barriers_eV": {"HSE06": {"electrons": -0.083, "holes": -0.957}, "HSE06 with spin–orbit coupling": {"electrons": -0.083, "holes": -0.977}}, "alignment_as_calculated": "of type I, with both carriers in the second layer, though its smaller barrier is near enough to zero for the method's error to change the type", "first_layer": {"material": "In0.1875Al0.8125As", "cell": "one special quasirandom structure of 32 atoms", "unstrained_a_by_Vegards_law_A": 5.744, "mean_strain_in_plane_percent": -1.64, "strain_along_growth_axis_percent": 1.01, "mean_tensile_stress_in_plane_GPa": -2.4, "mean_bond_lengths_A": {"Al–As": 2.443, "In–As": 2.59}, "band_gap_eV": {"HSE06": 1.852, "HSE06 with spin–orbit coupling": 1.777}, "HSE06_valleys_above_conduction_edge_eV": {"X": [0.12, 0.12, 0.0], "Δ": [0.25, 0.25, 0.11], "Γ": [0.52], "L": [0.83, 0.83, 0.58, 0.58]}, "splitting_of_top_two_valence_bands_from_its_parents_under_this_strain_eV": 0.114, "small_cells_own_highest_level_above_the_valence_edge_eV": 0.037, "structure_before_relaxing": {"cell_A": [[7.99, 0.0, 0.0], [0.0, 11.3, 0.0], [0.0, 0.0, 8.204]], "symbols": ["In", "As", "Al", "As", "Al", "As", "Al", "As", "In", "As", "Al", "As", "Al", "As", "Al", "As", "Al", "As", "Al", "As", "Al", "As", "Al", "As", "In", "As", "Al", "As", "Al", "As", "Al", "As"], "positions_A": [[0.0, 0.0, 1.026], [0.0, 1.412, 3.077], [1.998, 2.825, 3.077], [1.998, 4.238, 1.026], [0.0, 0.0, 5.128], [0.0, 1.412, 7.179], [1.998, 2.825, 7.179], [1.998, 4.238, 5.128], [0.0, 5.65, 1.026], [0.0, 7.062, 3.077], [1.998, 8.475, 3.077], [1.998, 9.888, 1.026], [0.0, 5.65, 5.128], [0.0, 7.062, 7.179], [1.998, 8.475, 7.179], [1.998, 9.888, 5.128], [3.995, 0.0, 1.026], [3.995, 1.412, 3.077], [5.993, 2.825, 3.077], [5.993, 4.238, 1.026], [3.995, 0.0, 5.128], [3.995, 1.412, 7.179], [5.993, 2.825, 7.179], [5.993, 4.238, 5.128], [3.995, 5.65, 1.026], [3.995, 7.062, 3.077], [5.993, 8.475, 3.077], [5.993, 9.888, 1.026], [3.995, 5.65, 5.128], [3.995, 7.062, 7.179], [5.993, 8.475, 7.179], [5.993, 9.888, 5.128]]}, "structure_after_relaxing": {"cell_A": [[7.99, 0.0, 0.0], [0.0, 11.3, 0.0], [0.0, 0.0, 8.205]], "symbols": ["In", "As", "Al", "As", "Al", "As", "Al", "As", "In", "As", "Al", "As", "Al", "As", "Al", "As", "Al", "As", "Al", "As", "Al", "As", "Al", "As", "In", "As", "Al", "As", "Al", "As", "Al", "As"], "positions_A": [[-0.0, 0.021, 1.026], [0.0, 1.465, 3.189], [2.017, 2.812, 3.122], [1.997, 4.05, 1.026], [0.0, 0.011, 5.128], [-0.0, 1.465, 7.067], [2.017, 2.812, 7.134], [2.009, 4.246, 5.128], [-0.0, 5.673, 1.026], [-0.0, 7.135, 3.177], [2.009, 8.512, 3.12], [2.09, 9.79, 1.026], [0.0, 5.66, 5.128], [0.0, 7.135, 7.079], [2.009, 8.512, 7.137], [1.998, 9.921, 5.128], [3.995, 0.001, 1.026], [3.995, 1.374, 3.087], [5.973, 2.812, 3.122], [5.993, 4.05, 1.026], [3.995, 0.014, 5.128], [3.995, 1.374, 7.169], [5.973, 2.812, 7.134], [5.981, 4.246, 5.128], [3.995, 5.672, 1.026], [3.995, 7.116, 3.187], [5.981, 8.512, 3.12], [5.9, 9.79, 1.026], [3.995, 5.659, 5.128], [3.995, 7.116, 7.069], [5.981, 8.512, 7.137], [5.992, 9.921, 5.128]]}}, "second_layer": {"material": "Ge", "cell": "four atoms", "unstrained_a_by_Vegards_law_A": 5.65, "mean_strain_in_plane_percent": 0.0, "strain_along_growth_axis_percent": -0.0, "mean_tensile_stress_in_plane_GPa": -0.1, "mean_bond_lengths_A": {"Ge–Ge": 2.447}, "band_gap_eV": {"HSE06": 0.812, "HSE06 with spin–orbit coupling": 0.716}, "HSE06_valleys_above_conduction_edge_eV": {"L": [-0.0, -0.0, 0.0, 0.0], "Γ": [0.09], "Δ": [0.24, 0.24, 0.24], "X": [0.44, 0.44, 0.44]}, "r2SCAN_splitting_of_top_two_valence_bands_eV": 0.0, "structure_before_relaxing": {"cell_A": [[3.995, 0.0, 0.0], [0.0, 5.65, 0.0], [0.0, 0.0, 3.995]], "symbols": ["Ge", "Ge", "Ge", "Ge"], "positions_A": [[0.0, 0.0, 0.999], [0.0, 1.412, 2.996], [1.998, 2.825, 2.996], [1.998, 4.238, 0.999]]}, "structure_after_relaxing": {"cell_A": [[3.995, 0.0, 0.0], [0.0, 5.65, 0.0], [0.0, 0.0, 3.995]], "symbols": ["Ge", "Ge", "Ge", "Ge"], "positions_A": [[0.0, 0.0, 0.999], [0.0, 1.412, 2.996], [1.998, 2.825, 2.996], [1.998, 4.238, 0.999]]}}, "superlattice_before_relaxing": {"cell_A": [[7.99, 0.0, 0.0], [0.0, 11.3, 0.0], [0.0, 0.0, 32.39]], "symbols": ["In", "As", "Al", "As", "Al", "As", "Al", "As", "In", "As", "Al", "As", "Al", "As", "Al", "As", "Al", "As", "Al", "As", "Al", "As", "Al", "As", "In", "As", "Al", "As", "Al", "As", "Al", "As", "In", "As", "Al", "As", "Al", "As", "Al", "As", "In", "As", "Al", "As", "Al", "As", "Al", "As", "Al", "As", "Al", "As", "Al", "As", "Al", "As", "In", "As", "Al", "As", "Al", "As", "Al", "As", "Ge", "Ge", "Ge", "Ge", "Ge", "Ge", "Ge", "Ge", "Ge", "Ge", "Ge", "Ge", "Ge", "Ge", "Ge", "Ge", "Ge", "Ge", "Ge", "Ge", "Ge", "Ge", "Ge", "Ge", "Ge", "Ge", "Ge", "Ge", "Ge", "Ge", "Ge", "Ge", "Ge", "Ge", "Ge", "Ge", "Ge", "Ge", "Ge", "Ge", "Ge", "Ge", "Ge", "Ge", "Ge", "Ge", "Ge", "Ge", "Ge", "Ge", "Ge", "Ge", "Ge", "Ge", "Ge", "Ge", "Ge", "Ge", "Ge", "Ge", "Ge", "Ge", "Ge", "Ge"], "positions_A": [[0.0, 0.021, 1.026], [0.0, 1.465, 3.189], [2.017, 2.812, 3.122], [1.997, 4.05, 1.026], [0.0, 0.011, 5.128], [0.0, 1.465, 7.067], [2.017, 2.812, 7.134], [2.009, 4.246, 5.128], [0.0, 5.673, 1.026], [0.0, 7.135, 3.177], [2.009, 8.512, 3.12], [2.09, 9.79, 1.026], [0.0, 5.66, 5.128], [0.0, 7.135, 7.079], [2.009, 8.512, 7.137], [1.998, 9.921, 5.128], [3.995, 0.001, 1.026], [3.995, 1.374, 3.087], [5.973, 2.812, 3.122], [5.993, 4.05, 1.026], [3.995, 0.014, 5.128], [3.995, 1.374, 7.169], [5.973, 2.812, 7.134], [5.981, 4.246, 5.128], [3.995, 5.672, 1.026], [3.995, 7.116, 3.187], [5.981, 8.512, 3.12], [5.9, 9.79, 1.026], [3.995, 5.659, 5.128], [3.995, 7.116, 7.069], [5.981, 8.512, 7.137], [5.992, 9.921, 5.128], [0.0, 0.021, 9.231], [0.0, 1.465, 11.394], [2.017, 2.812, 11.327], [1.997, 4.05, 9.231], [0.0, 0.011, 13.333], [0.0, 1.465, 15.272], [2.017, 2.812, 15.339], [2.009, 4.246, 13.333], [0.0, 5.673, 9.23], [0.0, 7.135, 11.382], [2.009, 8.512, 11.324], [2.09, 9.79, 9.231], [0.0, 5.66, 13.333], [0.0, 7.135, 15.284], [2.009, 8.512, 15.342], [1.998, 9.921, 13.333], [3.995, 0.001, 9.231], [3.995, 1.374, 11.292], [5.973, 2.812, 11.327], [5.993, 4.05, 9.231], [3.995, 0.014, 13.333], [3.995, 1.374, 15.374], [5.973, 2.812, 15.339], [5.981, 4.246, 13.333], [3.995, 5.672, 9.231], [3.995, 7.116, 11.392], [5.981, 8.512, 11.324], [5.9, 9.79, 9.231], [3.995, 5.659, 13.333], [3.995, 7.116, 15.274], [5.981, 8.512, 15.342], [5.992, 9.921, 13.333], [7.99, 0.0, 17.409], [7.99, 1.412, 19.406], [1.998, 2.825, 19.406], [1.998, 4.238, 17.409], [7.99, 0.0, 21.404], [7.99, 1.412, 23.401], [1.998, 2.825, 23.401], [1.998, 4.238, 21.404], [7.99, 0.0, 25.399], [7.99, 1.412, 27.396], [1.998, 2.825, 27.396], [1.998, 4.238, 25.399], [7.99, 0.0, 29.394], [7.99, 1.412, 31.392], [1.998, 2.825, 31.392], [1.998, 4.238, 29.394], [7.99, 5.65, 17.409], [7.99, 7.062, 19.406], [1.998, 8.475, 19.406], [1.998, 9.888, 17.409], [7.99, 5.65, 21.404], [7.99, 7.062, 23.401], [1.998, 8.475, 23.401], [1.998, 9.888, 21.404], [7.99, 5.65, 25.399], [7.99, 7.062, 27.396], [1.998, 8.475, 27.396], [1.998, 9.888, 25.399], [7.99, 5.65, 29.394], [7.99, 7.062, 31.392], [1.998, 8.475, 31.392], [1.998, 9.888, 29.394], [3.995, 0.0, 17.409], [3.995, 1.412, 19.406], [5.993, 2.825, 19.406], [5.993, 4.238, 17.409], [3.995, 0.0, 21.404], [3.995, 1.412, 23.401], [5.993, 2.825, 23.401], [5.993, 4.238, 21.404], [3.995, 0.0, 25.399], [3.995, 1.412, 27.396], [5.993, 2.825, 27.396], [5.993, 4.238, 25.399], [3.995, 0.0, 29.394], [3.995, 1.412, 31.392], [5.993, 2.825, 31.392], [5.993, 4.238, 29.394], [3.995, 5.65, 17.409], [3.995, 7.062, 19.406], [5.993, 8.475, 19.406], [5.993, 9.888, 17.409], [3.995, 5.65, 21.404], [3.995, 7.062, 23.401], [5.993, 8.475, 23.401], [5.993, 9.888, 21.404], [3.995, 5.65, 25.399], [3.995, 7.062, 27.396], [5.993, 8.475, 27.396], [5.993, 9.888, 25.399], [3.995, 5.65, 29.394], [3.995, 7.062, 31.392], [5.993, 8.475, 31.392], [5.993, 9.888, 29.394]]}, "superlattice_after_relaxing": {"cell_A": [[7.99, 0.0, 0.0], [0.0, 11.3, 0.0], [0.0, 0.0, 32.39]], "symbols": ["In", "As", "Al", "As", "Al", "As", "Al", "As", "In", "As", "Al", "As", "Al", "As", "Al", "As", "Al", "As", "Al", "As", "Al", "As", "Al", "As", "In", "As", "Al", "As", "Al", "As", "Al", "As", "In", "As", "Al", "As", "Al", "As", "Al", "As", "In", "As", "Al", "As", "Al", "As", "Al", "As", "Al", "As", "Al", "As", "Al", "As", "Al", "As", "In", "As", "Al", "As", "Al", "As", "Al", "As", "Ge", "Ge", "Ge", "Ge", "Ge", "Ge", "Ge", "Ge", "Ge", "Ge", "Ge", "Ge", "Ge", "Ge", "Ge", "Ge", "Ge", "Ge", "Ge", "Ge", "Ge", "Ge", "Ge", "Ge", "Ge", "Ge", "Ge", "Ge", "Ge", "Ge", "Ge", "Ge", "Ge", "Ge", "Ge", "Ge", "Ge", "Ge", "Ge", "Ge", "Ge", "Ge", "Ge", "Ge", "Ge", "Ge", "Ge", "Ge", "Ge", "Ge", "Ge", "Ge", "Ge", "Ge", "Ge", "Ge", "Ge", "Ge", "Ge", "Ge", "Ge", "Ge", "Ge", "Ge"], "positions_A": [[-0.0, -0.002, 1.029], [0.0, 1.359, 3.249], [2.014, 2.7, 3.163], [1.997, 4.006, 1.096], [0.0, -0.092, 5.181], [0.0, 1.364, 7.117], [2.016, 2.713, 7.157], [2.009, 4.149, 5.157], [-0.0, 5.643, 1.034], [0.0, 7.03, 3.239], [2.009, 8.396, 3.165], [2.078, 9.739, 1.097], [0.0, 5.556, 5.177], [0.0, 7.034, 7.123], [2.009, 8.409, 7.162], [1.999, 9.823, 5.16], [3.995, -0.056, 1.075], [3.995, 1.275, 3.154], [5.976, 2.7, 3.163], [5.994, 4.006, 1.096], [3.995, -0.089, 5.181], [3.995, 1.28, 7.208], [5.974, 2.713, 7.157], [5.981, 4.149, 5.157], [3.995, 5.643, 1.024], [3.995, 7.01, 3.243], [5.982, 8.396, 3.165], [5.912, 9.739, 1.097], [3.995, 5.557, 5.178], [3.995, 7.013, 7.119], [5.981, 8.409, 7.162], [5.992, 9.823, 5.16], [0.0, -0.076, 9.282], [0.0, 1.366, 11.453], [2.018, 2.708, 11.327], [1.996, 3.956, 9.246], [-0.0, -0.086, 13.399], [-0.0, 1.376, 15.368], [1.998, 2.802, 15.354], [2.004, 4.156, 13.305], [0.0, 5.58, 9.277], [-0.0, 7.056, 11.423], [2.011, 8.423, 11.334], [2.091, 9.694, 9.246], [-0.0, 5.56, 13.354], [-0.0, 7.004, 15.346], [1.995, 8.438, 15.36], [1.998, 9.821, 13.337], [3.995, -0.099, 9.255], [3.995, 1.272, 11.31], [5.973, 2.708, 11.327], [5.994, 3.956, 9.246], [3.995, -0.083, 13.35], [3.995, 1.377, 15.334], [5.993, 2.802, 15.354], [5.986, 4.156, 13.305], [3.995, 5.577, 9.286], [3.995, 7.028, 11.45], [5.979, 8.423, 11.334], [5.9, 9.694, 9.246], [3.995, 5.562, 13.389], [3.995, 7.016, 15.365], [5.995, 8.438, 15.36], [5.992, 9.821, 13.337], [7.99, 0.034, 17.426], [7.99, 1.522, 19.369], [1.998, 2.933, 19.373], [1.999, 4.274, 17.331], [7.99, 0.097, 21.359], [7.99, 1.51, 23.355], [1.998, 2.921, 23.379], [1.998, 4.332, 21.379], [7.99, 0.1, 25.35], [7.99, 1.519, 27.337], [1.996, 2.932, 27.39], [1.998, 4.336, 25.38], [7.99, 0.108, 29.319], [7.99, 1.486, 31.312], [2.024, 2.831, 31.341], [2.007, 4.346, 29.402], [7.99, 5.682, 17.422], [7.99, 7.173, 19.365], [1.998, 8.587, 19.374], [1.996, 9.922, 17.328], [7.99, 5.747, 21.359], [7.99, 7.161, 23.358], [1.998, 8.575, 23.379], [1.997, 9.984, 21.38], [7.99, 5.747, 25.353], [7.99, 7.149, 27.354], [1.995, 8.568, 27.386], [1.996, 9.985, 25.384], [7.99, 5.754, 29.361], [7.99, 7.168, 31.344], [2.011, 8.545, 31.333], [2.001, 10.012, 29.372], [3.995, 0.033, 17.406], [3.995, 1.519, 19.36], [5.992, 2.933, 19.373], [5.992, 4.274, 17.331], [3.995, 0.097, 21.359], [3.995, 1.506, 23.364], [5.992, 2.921, 23.379], [5.992, 4.332, 21.379], [3.995, 0.1, 25.37], [3.995, 1.522, 27.365], [5.994, 2.932, 27.39], [5.992, 4.336, 25.38], [3.995, 0.116, 29.361], [3.995, 1.388, 31.44], [5.966, 2.831, 31.341], [5.984, 4.346, 29.402], [3.995, 5.683, 17.43], [3.995, 7.174, 19.37], [5.992, 8.587, 19.374], [5.995, 9.922, 17.328], [3.995, 5.747, 21.358], [3.995, 7.161, 23.354], [5.992, 8.575, 23.379], [5.993, 9.984, 21.38], [3.995, 5.748, 25.346], [3.995, 7.162, 27.335], [5.996, 8.568, 27.385], [5.994, 9.985, 25.384], [3.995, 5.759, 29.323], [3.995, 7.142, 31.313], [5.979, 8.545, 31.333], [5.989, 10.012, 29.372]]}, "run_times": ["r²SCAN+rVV10 relaxation of a strained layer in VASP, 2 runs (4 to 32 atoms): 65 to 1,149 s each on 16 vCPUs (AMD EPYC, Intel Xeon).", "r²SCAN and HSE06 levels of a strained layer in VASP, 2 runs (4 to 32 atoms): 246 to 650 s each on 16 vCPUs (Intel Xeon).", "r²SCAN levels of a strained layer, without and with spin–orbit coupling, in VASP, 2 runs (4 to 32 atoms): 62 to 328 s each on 16 vCPUs (AMD EPYC, Intel Xeon).", "r²SCAN relaxation of the superlattice in VASP (128 atoms): 2,065 s on 60 vCPUs (AMD EPYC)."]}